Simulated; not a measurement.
{"formula": "Nb6IrAu", "space_group": "Pm-3", "property": "optical response and colour of a metal", "method": {"name": "r²SCAN", "program": "dft", "known_error": "In our tests on 21 metals, its reflectance near 633 nm missed the measured one by 4 percentage points in the median, but by 19 to 28 in copper, TiN and AuAl₂, and in an earlier test by 38 in VN."}, "notes": ["The spectrum is that of independent particles, without local fields or spin–orbit coupling. The free electrons' damping isn't calculated, but taken as 0.1 eV. The transitions between bands are smeared by 0.1 eV, and their lifetimes, which would smooth peaks and dips, are left out.", "A reflectance is a flat surface's at normal incidence, and the colour is that of its mirror reflection in daylight. They and ε are means over polarisations. The film is free-standing and has that mean ε, and the sunlight is AM1.5G. The sphere is far smaller than the wavelength, and a value for a range is a mean over photon energy.", "The lowest plasmon is taken as the first energy at which ε₁ rises through zero with an ε₂ under 2, or under 5 if that zero is sharp. The strongest peak of energy loss can lie far higher. Over 8 eV ε₁ often grazes zero, so the plasmon can be many eV wide, and another zero could have counted. Its energy hasn't been tested against measurement."], "structure": {"cell": {"a": 5.18}, "sites": [["Nb", "6f", 0.245, 0, 0.5], ["Ir", "1a", 0, 0, 0], ["Au", "1b", 0.5, 0.5, 0.5]], "relaxed_in": "r²SCAN", "starting_structure": "a calculated one, made by putting other elements into a structure from the Materials Project or the Crystallography Open Database and relaxing it with the learned potential PET-OMat"}, "values": {"unscreened_plasma_energy_of_free_electrons_eV": 3.07, "lowest_plasmon_eV": 15.69, "interband_onset_eV": null, "reflectance_percent": {"450 nm": 67, "550 nm": 65, "633 nm": 67, "650 nm": 68}, "permittivity_at_633_nm": {"ε1": -9.5, "ε2": 35}, "interband_ε2": {"0.5 eV": 130, "0.75 eV": 76, "1 eV": 67, "1.25 eV": 55, "1.5 eV": 48, "2 eV": 33, "3 eV": 18, "5 eV": 10}, "plasmonic_quality_−ε1/ε2_at_633_nm": 0.27, "colour_CIELAB": {"L*": 85, "a*": 1, "b*": -1, "C*": 1}, "sunlight_absorbed_by_an_opaque_piece_percent": 32, "daylight_through_a_10_nm_film_percent": 12, "absorption_of_a_small_sphere_in_water_um2_per_um3": {"400 to 700 nm": 9.7, "700 to 1350 nm": 2.8}, "mean_interband_ε2_from_800_to_2500_nm": 69}, "ground_state": {"method": "r²SCAN", "program": "dft", "energy_above_hull_meV_per_atom": 2, "magnetic_order": "none"}, "notes_on_the_results": {"notes": ["The mean ε₁ first rises through zero at 0.87 eV, but with an ε₂ of 66 that is too damped to count as a plasmon. The lowest zero that is sharp, or has little loss, is the plasmon at 15.69 eV.", "The mean ε₂ of the transitions between bands is already over 1 at 0.3 eV, the lowest energy that is looked at, so no onset is given. A clear window, in which it stays under 1 just above the plasmon, is looked for only where the plasmon lies under 5 eV.", "The absorption of a small sphere of it in water has no strong, clear peak between 0.5 and 5 eV, but rises to 52 μm² per μm³ by 5 eV. The sphere's plasmon needs ε₁ near −3.5 and a small ε₂."]}, "run_times": {"this_property": ["r²SCAN single point with independent-particle optics (8 atoms, 432 k-points, 77 empty bands, k·p interpolation between the k-points): 8.9 min on 4 vCPUs (AMD EPYC)."]}}